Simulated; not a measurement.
{"formula": "DyMnO3", "space_group": "Pnma", "property": "refractive index and optical absorption", "method": {"name": "r²SCAN+U by independent particles, moved to HSE06's gap, without excitons, local fields, phonons or spin–orbit coupling", "program": "our DFT code", "known_error": "We have no test on magnets or with 4f electrons held in the core, and in our tests on 54 other crystals with direct gaps over 1.2 eV, it missed the refractive index measured below the gap by 3% on average."}, "notes": ["HSE06 can hold up moments and open a false gap in a compound that is really a metal, as many with one d electron or a mixed valence are.", "The onsets share the error of HSE06's gap. In our tests on 44 magnetic insulators of 3d metals, HSE06 missed the measured gap, mostly an edge of absorption, by 0.7 eV on average, and was usually too wide.", "Coordinates of k are in the reciprocal axes of the conventional cell.", "The remaining notes are on the crystal's structure and ground state.", "Dy is calculated as trivalent, with its 4f electrons held in the core, so their moment and levels are left out. Its PAW file is pslibrary's, regenerated with an added f projector that was set by agreement with VASP.", "In our tests on oxides, the gap in r²SCAN with a U missed measured ones by 0.5 eV on average, and was about as often too wide as too narrow.", "r²SCAN+U can choose the wrong magnetic order, or give one to a crystal that really has none."], "caution": "Some of these results are doubtful; see the notes after them.", "structure": {"cell": {"a": 5.83, "b": 7.379, "c": 5.264}, "sites": [["Dy", "4c", 0.0841, 0.25, 0.4814], ["Mn", "4a", 0, 0, 0], ["O", "4c", 0.4609, 0.25, 0.6152], ["O", "8d", 0.1733, 0.5546, 0.7014]], "relaxed_in": "r²SCAN+U (U = 1.7 eV on Mn)", "starting_structure": "a measured one from the Crystallography Open Database"}, "values": {"refractive_index_at_long_wavelengths": 2.23, "electronic_permittivity": 4.99, "refractive_index_at_589_nm": 2.38, "refractive_index_at_589_nm_by_polarisation": {"along a": 2.39, "along b": 2.27, "along c": 2.49}, "birefringence_at_long_wavelengths": 0.131, "birefringence_at_589_nm": 0.216, "abbe_number": null, "onset_of_direct_absorption_at_1_per_μm_eV": 2.69, "onset_above_band_gap_eV": 0.77, "onset_of_direct_absorption_at_10_per_μm_eV": 2.95, "direct_absorption_at_589_nm_per_μm": 0.018, "efficiency_of_an_ideal_solar_cell_0.5_μm_thick_by_direct_absorption_percent": 6.6}, "ground_state": {"method": "r²SCAN+U", "program": "our DFT code", "energy_above_hull_meV_per_atom": 0, "magnetic_order_without_4f_moments": "ferromagnetic"}, "notes_on_the_results": {"notes": ["Every transition is moved up by 1.38 eV, which makes the least direct gap 1.92 eV, as in HSE06. That is also its band gap, to within 0.02 eV.", "The transition across r²SCAN+U's least direct gap, at a point near k = (0, 0, 0.21), is forbidden or nearly so: its Kane energy 2|p|²/m is under 0.01 eV. No transition at that point up to 3.0 eV higher has a mean Kane energy of 1 eV.", "Direct absorption that is under 1 per μm, but can still matter in a thick piece, begins at the least direct gap of 1.92 eV.", "Some polarisation reaches 1 per μm at 2.67 eV, and at 2.97 eV all of them do, a spread of 0.29 eV. By axis, it is first reached at 2.67 eV along a, 2.97 eV along b and 2.70 eV along c.", "Up to 9 eV, the mean ε₂, smoothed, has peaks of 4.3 at 3.5 eV and 3.7 at 7.0 eV.", "Light of 589 nm lies above the direct gap, so the index there is the real part of a complex one, which we haven't tested and which can change fast with the wavelength. The mean index rises by 0.1985 from 656 to 486 nm, for an Abbe number of 7.0, which doesn't count, since the crystal absorbs at or near those wavelengths.", "Sunlight (AM1.5G) offers 16.6 mA/cm² above the band gap of 1.91 eV, of which a film 500 nm thick on a mirror, with no reflection at its front, absorbs 4.5. With only the radiative loss of a perfect absorber with that gap, a film's efficiency would be 6.6%. That is as uncertain as the absorption near the edge.", "The shift exceeds the gap that it corrects, so the strength of the absorption near the edge is uncertain. Where that absorption is strong, the index is uncertain too, even at long wavelengths. In a magnet one shift for all transitions is crude, and those within an ion's own shell, which colour many such crystals, are missing. The 4f electrons of Dy are held in the core, so every transition from or to them is missing, and the real crystal can absorb light below these onsets.", "The remaining notes are on the crystal's structure and ground state.", "The gap depends on the magnetic order: on the k-points of the final runs in r²SCAN+U, an order with opposed spins at +4.0 meV per Mn has a gap about 0.9 eV wider than the given order's."]}, "run_times": {"this_property": ["Our DFT code, HSE06 single point with band energies (20 atoms, 36 k-points, bands at 7 k-points, spin-polarised): 6.0 min on 16 vCPUs (AMD EPYC).", "Our DFT code, r²SCAN+U single point with independent-particle optics, 2 runs (20 atoms, 192 k-points, spin-polarised): 40 s (1 k-point for the optics, 65 empty bands) and 14 min (93 empty bands) on 16 vCPUs (AMD EPYC).", "Together these used 5.6 vCPU-hours."]}}